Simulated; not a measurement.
{"material": "amorphous Si₆₂Sr₃₂Al₆ oxide", "nominal_atomic_percent": {"Al": 2.26, "O": 62.26, "Si": 23.4, "Sr": 12.08}, "how_its_cells_were_made": "The learned potential PET-MAD-S 1.6 cooled 6 melts of about 99 atoms (starting temperature 3900 to 4300 K) at 86 to 95 K/ps, with its pressure corrected to DFT's, to 45% of their starting temperature, and then to 300 K in a few ps. VASP, in r²SCAN+rVV10 without spin, then relaxed each glass's atoms and volume at 0 K. Springs kept the hot anions from pairing. So fast a quench leaves more disorder than a real glass has, and the composition may really crystallise or unmix.", "cell": "Number 6 of 6. One cell's values scatter about the glass's.", "atoms_in_the_cell": {"Al": 4, "O": 64, "Si": 23, "Sr": 12}, "structure": {"method": "A learned potential's quench, last relaxed in r²SCAN+rVV10 by our DFT code.", "cubic_cell_side_angstrom": 11.433, "positions_angstrom": {"Al": [[6.2, 2.85, 10.21], [5.28, 0.54, 1.31], [5.37, 1.4, 6.22], [2.76, 2.03, 2.87]], "O": [[5.52, 6.17, 11.27], [8.29, 2.18, 7.21], [10.4, 5.27, 0.38], [3.29, 3.91, 0.53], [3.4, 8.86, 1.74], [11.17, 1.9, 10.29], [10.0, 3.93, 7.96], [3.81, 1.53, 1.39], [5.4, 8.0, 3.09], [1.9, 7.9, 6.69], [3.6, 3.42, 3.54], [5.52, 6.91, 7.89], [9.05, 10.91, 5.54], [7.25, 8.94, 7.35], [10.63, 6.46, 8.78], [1.24, 8.02, 0.55], [9.95, 5.59, 3.59], [11.37, 5.6, 6.45], [0.32, 8.72, 9.64], [2.18, 1.66, 10.85], [8.75, 6.13, 6.94], [5.61, 8.04, 5.59], [0.86, 10.41, 7.37], [1.32, 0.9, 5.75], [7.22, 9.59, 4.29], [7.75, 7.1, 4.12], [9.98, 8.23, 3.41], [4.99, 3.1, 5.87], [9.49, 1.35, 1.29], [2.74, 9.6, 10.33], [10.22, 2.91, 5.44], [8.18, 11.2, 8.43], [8.54, 6.81, 1.63], [9.73, 7.75, 10.94], [6.51, 0.56, 5.23], [10.71, 1.29, 7.42], [7.95, 10.63, 0.81], [1.26, 8.11, 3.2], [3.18, 0.68, 3.86], [4.75, 9.42, 7.91], [2.79, 4.81, 5.64], [5.97, 1.26, 7.89], [3.84, 0.58, 6.45], [9.43, 8.88, 8.57], [11.41, 10.43, 2.77], [8.13, 5.76, 10.62], [5.08, 5.34, 4.52], [1.64, 1.29, 8.42], [8.28, 0.29, 3.26], [0.08, 9.21, 5.2], [1.47, 3.82, 9.42], [6.75, 1.44, 1.49], [1.06, 2.14, 2.59], [6.27, 4.39, 9.26], [7.59, 1.9, 9.78], [6.67, 3.84, 0.19], [2.72, 6.33, 2.11], [7.18, 9.33, 9.99], [5.91, 8.81, 0.69], [2.33, 6.98, 9.91], [5.56, 11.14, 11.15], [4.64, 2.14, 10.38], [2.54, 10.02, 5.33], [5.2, 10.64, 2.42]], "Si": [[6.72, 10.04, 11.38], [9.85, 2.62, 6.95], [5.69, 8.35, 7.23], [7.73, 11.11, 4.69], [8.13, 0.62, 1.68], [7.99, 9.63, 8.62], [4.09, 4.12, 4.94], [10.38, 7.9, 9.48], [7.53, 1.24, 8.3], [0.72, 0.61, 7.26], [10.13, 5.52, 7.45], [1.71, 8.39, 10.41], [6.6, 5.2, 10.68], [1.37, 9.31, 6.24], [9.25, 6.37, 0.23], [6.53, 8.17, 4.26], [1.15, 2.29, 9.67], [2.78, 0.2, 5.3], [11.39, 9.06, 3.55], [9.11, 6.83, 3.15], [2.16, 7.8, 1.87], [4.96, 9.13, 1.99], [3.48, 2.44, 0.02]], "Sr": [[1.38, 5.27, 0.05], [6.61, 5.02, 6.83], [3.88, 11.39, 9.0], [1.92, 5.68, 7.81], [0.37, 4.42, 4.4], [4.91, 5.05, 1.96], [10.61, 0.94, 4.05], [4.63, 7.91, 9.98], [9.3, 8.41, 5.96], [9.34, 3.17, 11.07], [0.33, 0.49, 0.83], [3.35, 7.16, 4.78]]}}, "density": {"method": "The volume that VASP's r²SCAN+rVV10 gave after the learned potential's quench.", "known_error": "It was 4% from the measured density (root mean square) in 45 oxide glasses and dense films.", "g_per_cm3": 3.14}, "thermal_conductivity": {"method": "Calculated by the harmonic theory of Allen and Feldman, in r²SCAN+rVV10 without spin, by our plane-wave PAW DFT code. That relaxed the cell's atoms again at its volume, to 0.003 eV/Å, and found its force constants by perturbation theory, at 500 eV and Γ. They were interpolated to 4×4×4 wavevectors, with the long-ranged forces of the Born charges. A mode's diffusivity sums its couplings to the others by the heat flux, and we gave that sum's delta function a Gaussian's standard deviation of 1.3 meV, which is four spacings of the lower half of the modes. The modes have Bose–Einstein statistics, and the structure is frozen at every temperature. Anharmonicity, the long free paths of sound waves, any electrons' heat and a film's interfaces are left out.", "known_error": "It usually reads low, and it failed its check on films. For about 55 bulk oxide glasses at room temperature, it gave a median 0.8 of the measured value, and 0.65 to 1.1 for eight in ten. About a quarter of those were measured as diffusivities, which we multiplied by our own heat capacities. For 19 oxide and nitride films the median was 0.8 too, but that range was 0.5 to 1.6, and it predicted the changes between one laboratory's films no better than assuming none. In–Zn and In–Ga–Zn oxides read 0.45 to 0.75, and no oxide of Hf or Zr could be checked. Other temperatures are nearly unchecked, and the cold values can be much lower still, as Si₃N₄'s was at 100 K.", "at_300_k_w_per_m_k": 0.691, "along_x_y_and_z_at_300_k_w_per_m_k": [0.706, 0.631, 0.735], "by_temperature_w_per_m_k": {"100 K": 0.388, "150 K": 0.507, "200 K": 0.588, "250 K": 0.647, "300 K": 0.691, "400 K": 0.752, "500 K": 0.791, "600 K": 0.816}}, "dielectric_response": {"method": "Perturbation theory in r²SCAN+rVV10 by our DFT code, on a shifted 2×2×2 mesh, with the ions' part from the harmonic modes at Γ. One soft mode can dominate that part in a cell.", "known_error": "These weren't themselves checked against measurements. In 356 oxide cells both constants were a median 2% above those of a method in VASP, whose static constant erred by about 25% against measured oxides. That one was 1.6 to 1.8 times too high for five of nine films with much La or Zr, and only 0.4 to 0.6 of the four highest measured constants, those of Nb₂O₅, SrTa₂O₆, LaLuO₃ and a bismuth borate.", "electronic_dielectric_constant": 2.52, "static_dielectric_constant": 6.44, "mean_born_charges_e": {"Al": 2.64, "O": -1.73, "Si": 3.09, "Sr": 2.41}}, "run_times": ["r²SCAN+rVV10 relaxation, perturbation theory with a field and Allen–Feldman sums in our DFT code (103 atoms): 513 s on 16 vCPUs (AMD EPYC)."]}